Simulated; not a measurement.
{"material": "amorphous Zr₀.₉Zn₀.₁O₁.₃₈N₀.₃₅ on Si", "family": "amorphous insulators on silicon, germanium and other cubic channels", "design": {"channel": "Si", "host": "Zr", "guest": "Zn", "share": 0.1, "nitrogen": 0.2}, "what": "one cell of amorphous Zr₀.₉Zn₀.₁O₁.₃₈N₀.₃₅", "formula": "Zn4Zr36N14O55", "method": "Quenched from the melt with the learned potential PET-MAD, which also gave the vibrations, and relaxed with its cell in r²SCAN (our DFT code). The gap with vibrations is from one snapshot, so its difference from the gap at rest is noisy. A gap is at Γ. It passes over one filled level for every 20 anions, and up to as many empty ones that are spread over fewer than ten atoms. The optical permittivity is from r²SCAN in VASP.", "check_against_measurements": {"summary": "This method failed its check, against internal photoemission from one group on 12 channels and photoemission from seven groups on silicon. Between channels, a change in the insulator's conduction edge over the channel's valence edge was 0.68 eV off (root mean square), where 0.5 was allowed and predicting no change gives 0.70. A change of insulator was 0.69 eV off for electrons, against 0.64, and 0.87 for holes, against 0.92. Without silica, both were about twice as far off as predicting no change. Against internal photoemission, the conduction edges of insulators other than silica lay 0.5 eV too low on silicon, on average, and 0.5 eV too high on germanium. Barriers for holes were 0.7 eV too high on average, and Al₂O₃'s and HfO₂'s on silicon 0.9 to 2.3 eV too high. Nine of the alloy channels weren't compared, SiGe among them. The channel's gap, which the barrier for electrons subtracts, is unchecked, as are the density, the permittivity and the bonds.", "properties": {}}, "caveats": ["By our own rule, a cell is partly crystallised if its cations' strongest Bragg peak is over half a perfect crystal's. Glassy ones have 0.15 to 0.4 of it, and some lie between.", "The hybrid's gaps of these glasses can miss those of real films by about 2 eV either way. Silica's is 9.9 eV against a measured 8.9 (Afanas'ev and Stesmans, 2000)."], "quench_ps": 14.1, "partly_crystallised": false, "density_g_cm3": 5.307, "optical_permittivity_zz": 5.145, "gap_ev": {"r2scan": 3.165, "hse06": 4.074, "dielectric_dependent_pbe0": 4.358, "dielectric_dependent_pbe0_with_vibrations": 4.197}, "cations": {"Zn": {"anions_around": 4.0, "median_bond_angstrom": 1.986}, "Zr": {"anions_around": 6.306, "median_bond_angstrom": 2.143}}, "largest_force_left_ev_angstrom": 0.044, "structure_from_learned_potential": {"lattice_angstrom": [[11.353, 0.0, 0.0], [0.0, 11.353, 0.0], [0.0, 0.0, 11.353]], "sites_fractional": [["Zn", 0.7118, 0.8314, 0.1805], ["O", 0.7217, 0.1487, 0.437], ["O", 0.4923, 0.6428, 0.0169], ["Zr", 0.1084, 0.193, 0.816], ["Zr", 0.2702, 0.3706, 0.0262], ["O", 0.0148, 0.6735, 0.9124], ["N", 0.3221, 0.9326, 0.2074], ["Zr", 0.8101, 0.3116, 0.9555], ["Zr", 0.3956, 0.5119, 0.5546], ["O", 0.0808, 0.3068, 0.6893], ["O", 0.3757, 0.6646, 0.6616], ["O", 0.0348, 0.09, 0.569], ["N", 0.9066, 0.4046, 0.1064], ["Zr", 0.0224, 0.2665, 0.1497], ["N", 0.7238, 0.5768, 0.5679], ["Zr", 0.4364, 0.5603, 0.2903], ["O", 0.9188, 0.2236, 0.298], ["Zr", 0.0419, 0.7774, 0.0641], ["O", 0.624, 0.0007, 0.3043], ["O", 0.645, 0.5703, 0.8657], ["N", 0.7462, 0.0285, 0.6475], ["O", 0.0554, 0.6072, 0.1403], ["N", 0.1597, 0.3882, 0.1881], ["Zr", 0.0265, 0.5016, 0.9945], ["Zr", 0.1861, 0.9559, 0.5862], ["O", 0.6693, 0.3981, 0.0309], ["Zr", 0.7285, 0.9694, 0.4613], ["O", 0.3478, 0.744, 0.8847], ["N", 0.4608, 0.6627, 0.445], ["O", 0.3236, 0.6814, 0.2115], ["N", 0.2991, 0.1881, 0.1179], ["Zr", 0.4347, 0.3023, 0.735], ["Zr", 0.7722, 0.5276, 0.7456], ["Zr", 0.4774, 0.6395, 0.8228], ["Zr", 0.6576, 0.5867, 0.0539], ["Zn", 0.1874, 0.6745, 0.592], ["Zr", 0.98, 0.7361, 0.75], ["O", 0.7149, 0.9193, 0.8736], ["O", 0.7161, 0.1463, 0.9125], ["O", 0.9362, 0.1462, 0.8359], ["O", 0.3283, 0.8931, 0.4723], ["Zr", 0.1843, 0.0095, 0.1101], ["O", 0.5074, 0.4346, 0.4233], ["O", 0.443, 0.3267, 0.9586], ["Zr", 0.2902, 0.2885, 0.2878], ["Zr", 0.8635, 0.0169, 0.9427], ["O", 0.3535, 0.9272, 0.6911], ["O", 0.1813, 0.2233, 0.4152], ["O", 0.4685, 0.4754, 0.725], ["Zr", 0.1144, 0.5404, 0.3035], ["Zr", 0.5951, 0.9808, 0.9847], ["O", 0.9494, 0.5706, 0.6572], ["Zr", 0.4467, 0.8098, 0.5863], ["O", 0.744, 0.3366, 0.7734], ["N", 0.1029, 0.9247, 0.4247], ["Zr", 0.023, 0.0948, 0.3919], ["O", 0.7732, 0.7078, 0.075], ["O", 0.2192, 0.5135, 0.5976], ["O", 0.454, 0.2039, 0.3168], ["O", 0.5405, 0.8678, 0.1142], ["Zr", 0.7218, 0.8465, 0.7046], ["Zr", 0.8894, 0.5244, 0.4926], ["O", 0.7784, 0.4058, 0.412], ["O", 0.6039, 0.5895, 0.2387], ["N", 0.675, 0.2721, 0.24], ["O", 0.8036, 0.7044, 0.7724], ["O", 0.8695, 0.8351, 0.553], ["Zr", 0.4683, 0.0436, 0.2324], ["Zr", 0.6293, 0.2984, 0.4218], ["N", 0.529, 0.1218, 0.0799], ["O", 0.4143, 0.9568, 0.9388], ["O", 0.0926, 0.107, 0.2215], ["O", 0.2841, 0.4605, 0.3752], ["O", 0.7548, 0.7898, 0.3406], ["Zr", 0.7752, 0.1147, 0.2357], ["O", 0.2017, 0.5061, 0.9519], ["Zr", 0.5415, 0.3006, 0.1205], ["Zn", 0.8146, 0.3794, 0.2466], ["O", 0.8772, 0.1711, 0.0684], ["Zr", 0.3759, 0.7852, 0.0682], ["N", 0.1381, 0.8067, 0.6812], ["Zr", 0.1623, 0.3531, 0.5472], ["O", 0.5078, 0.1482, 0.8059], ["O", 0.4058, 0.4111, 0.1747], ["N", 0.8774, 0.9906, 0.3463], ["O", 0.284, 0.2565, 0.8346], ["Zr", 0.3799, 0.142, 0.9545], ["O", 0.0727, 0.8178, 0.2355], ["O", 0.0894, 0.2977, 0.9745], ["Zr", 0.9473, 0.8233, 0.3874], ["O", 0.2119, 0.0612, 0.9415], ["O", 0.5562, 0.7786, 0.7512], ["O", 0.178, 0.6711, 0.413], ["N", 0.2005, 0.8372, 0.0204], ["Zr", 0.6474, 0.6786, 0.4384], ["O", 0.9956, 0.9514, 0.0409], ["N", 0.6191, 0.8364, 0.5367], ["Zn", 0.9173, 0.0329, 0.6722], ["O", 0.8911, 0.4621, 0.8796], ["O", 0.0417, 0.4324, 0.4335], ["Zr", 0.2572, 0.9009, 0.8413], ["O", 0.3398, 0.3241, 0.5892], ["O", 0.9454, 0.6331, 0.37], ["O", 0.5744, 0.2639, 0.611], ["Zr", 0.6756, 0.1731, 0.7328], ["O", 0.7492, 0.9842, 0.0973], ["O", 0.1644, 0.0394, 0.7426], ["Zr", 0.2343, 0.8239, 0.3338], ["O", 0.9264, 0.9041, 0.7944]]}, "structure_after_r2scan": {"lattice_angstrom": [[11.4, -0.15, -0.001], [-0.15, 11.494, 0.06], [-0.001, 0.06, 11.038]], "sites_fractional": [["Zn", 0.7115, 0.8341, 0.1748], ["O", 0.7167, 0.1515, 0.4379], ["O", 0.4913, 0.6438, 0.0269], ["Zr", 0.1103, 0.1893, 0.8141], ["Zr", 0.2769, 0.3758, 0.0176], ["O", 0.0095, 0.6614, 0.8989], ["N", 0.3145, 0.9306, 0.1971], ["Zr", 0.8008, 0.3148, 0.9627], ["Zr", 0.3947, 0.5129, 0.5541], ["O", 0.076, 0.307, 0.6906], ["O", 0.374, 0.6646, 0.6629], ["O", 0.0478, 0.0863, 0.5774], ["N", 0.9121, 0.4007, 0.1036], ["Zr", 0.0283, 0.2678, 0.1475], ["N", 0.7225, 0.5743, 0.5641], ["Zr", 0.4391, 0.5678, 0.2838], ["O", 0.9233, 0.2235, 0.3011], ["Zr", 0.0198, 0.7602, 0.0519], ["O", 0.6148, 0.9987, 0.312], ["O", 0.6412, 0.5724, 0.8687], ["N", 0.7489, 0.0237, 0.6507], ["O", 0.0534, 0.603, 0.1319], ["N", 0.1659, 0.3937, 0.1856], ["Zr", 0.0318, 0.4957, 0.9806], ["Zr", 0.2002, 0.9604, 0.5846], ["O", 0.6683, 0.4072, 0.0383], ["Zr", 0.726, 0.974, 0.4614], ["O", 0.3488, 0.7458, 0.8862], ["N", 0.4655, 0.6644, 0.4442], ["O", 0.3162, 0.6819, 0.2136], ["N", 0.3157, 0.212, 0.1208], ["Zr", 0.4391, 0.3044, 0.7424], ["Zr", 0.768, 0.5266, 0.7439], ["Zr", 0.4739, 0.637, 0.8286], ["Zr", 0.6604, 0.5911, 0.0559], ["Zn", 0.1979, 0.6766, 0.6081], ["Zr", 0.9744, 0.7401, 0.7287], ["O", 0.7099, 0.9163, 0.8816], ["O", 0.715, 0.1433, 0.9121], ["O", 0.943, 0.1321, 0.8321], ["O", 0.341, 0.8991, 0.4627], ["Zr", 0.1534, 0.9789, 0.117], ["O", 0.5049, 0.4349, 0.4175], ["O", 0.4534, 0.3296, 0.9476], ["Zr", 0.2972, 0.3016, 0.2893], ["Zr", 0.8576, 0.0144, 0.9461], ["O", 0.36, 0.9181, 0.6876], ["O", 0.1826, 0.2318, 0.4146], ["O", 0.4722, 0.4772, 0.7241], ["Zr", 0.1185, 0.5448, 0.2995], ["Zr", 0.5849, 0.9868, 0.9816], ["O", 0.9439, 0.5673, 0.6549], ["Zr", 0.4533, 0.8086, 0.585], ["O", 0.7312, 0.3344, 0.7762], ["N", 0.1109, 0.9299, 0.4193], ["Zr", 0.0298, 0.0963, 0.3939], ["O", 0.7835, 0.7111, 0.0752], ["O", 0.219, 0.5156, 0.6031], ["O", 0.46, 0.2079, 0.3188], ["O", 0.5366, 0.8682, 0.1136], ["Zr", 0.7224, 0.8413, 0.714], ["Zr", 0.8878, 0.5242, 0.4859], ["O", 0.776, 0.4014, 0.4127], ["O", 0.6118, 0.6021, 0.2459], ["N", 0.6777, 0.2685, 0.2308], ["O", 0.8018, 0.6997, 0.7768], ["O", 0.8947, 0.8128, 0.5635], ["Zr", 0.4614, 0.041, 0.2404], ["Zr", 0.6209, 0.2967, 0.4198], ["N", 0.5212, 0.1187, 0.0832], ["O", 0.4042, 0.9569, 0.9405], ["O", 0.0974, 0.1115, 0.2169], ["O", 0.2865, 0.4721, 0.3763], ["O", 0.7626, 0.7968, 0.3392], ["Zr", 0.7767, 0.1201, 0.2374], ["O", 0.2076, 0.5072, 0.9373], ["Zr", 0.5329, 0.2973, 0.1196], ["Zn", 0.8192, 0.3762, 0.247], ["O", 0.8799, 0.1704, 0.0671], ["Zr", 0.3699, 0.7874, 0.0658], ["N", 0.1435, 0.814, 0.6856], ["Zr", 0.1606, 0.3591, 0.5488], ["O", 0.5053, 0.1438, 0.8097], ["O", 0.4137, 0.4225, 0.1705], ["N", 0.88, 0.9937, 0.3562], ["O", 0.2833, 0.2593, 0.8442], ["Zr", 0.3674, 0.1373, 0.9619], ["O", 0.0747, 0.8183, 0.228], ["O", 0.0934, 0.3, 0.9698], ["Zr", 0.9512, 0.8239, 0.3857], ["O", 0.196, 0.0592, 0.9593], ["O", 0.5559, 0.7753, 0.7566], ["O", 0.1721, 0.675, 0.4197], ["N", 0.1828, 0.8249, 0.0084], ["Zr", 0.6524, 0.6797, 0.4338], ["O", 0.976, 0.9363, 0.052], ["N", 0.6283, 0.8328, 0.5398], ["Zn", 0.9193, 0.0323, 0.6741], ["O", 0.8887, 0.4528, 0.8741], ["O", 0.042, 0.4378, 0.4295], ["Zr", 0.2504, 0.8968, 0.8418], ["O", 0.3366, 0.3296, 0.5952], ["O", 0.9427, 0.6356, 0.3612], ["O", 0.5683, 0.2603, 0.6083], ["Zr", 0.6717, 0.1699, 0.7302], ["O", 0.7411, 0.9902, 0.102], ["O", 0.1983, 0.0513, 0.7425], ["Zr", 0.2381, 0.821, 0.3356], ["O", 0.9218, 0.8975, 0.7986]]}, "run_times": ["r²SCAN and HSE06 on the channel's crystal in our DFT code (8 atoms): 26 s on 16 vCPUs (Intel Xeon).", "melt, quench and vibrations of the glass with PET-MAD, 6 runs (109 atoms): 1,376 to 2,894 s each on 4 vCPUs (AMD EPYC, Intel Xeon).", "r²SCAN relaxation of the glass in our DFT code, 6 runs (109 atoms): 301 to 935 s each on 16 vCPUs (Intel Xeon).", "levels of the glass in our DFT code, once with HSE06 and twice with dielectric-dependent PBE0, 6 runs (109 atoms): 356 to 609 s each on 16 vCPUs (AMD EPYC, Intel Xeon).", "melt and quench of the insulator on the channel with PET-MAD, 10 runs (217 atoms): 584 to 1,209 s each on 16 vCPUs (AMD EPYC, Intel Xeon).", "r²SCAN relaxation of the stack in our DFT code, 10 runs (217 atoms): 123 to 539 s each on 16 vCPUs (Intel Xeon)."]}